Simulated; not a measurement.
{"formula": "C6H4Cu2N2S2", "space_group": "Ama2", "property": "dielectric response", "method": {"name": "r²SCAN perturbation theory for the field, and r²SCAN+rVV10 finite displacements for the vibrations, at 0 K", "program": "dft", "known_error": "In our tests against measurements, in r²SCAN, electronic permittivities under 5, in transition metals' compounds, were typically 10% off (4 crystals), and static ones under 20 were 4% off (85, mostly measured at room temperature), but no tested crystal was molecular or hydrogen-bonded."}, "notes": ["Harmonic stretches of bonds to H lie several per cent above the real ones.", "Our six compounds of Cu had electronic permittivities 15 to 38% too high.", "Any group that turns in the real crystal, and would add to the static permittivity, is held here in one orientation.", "The indices and the reflectance, at normal incidence, hold well below the gap and above the vibrations, and the polarisability is by Clausius and Mossotti's relation. A single permittivity is a mean over directions, and the single index and the reflectance follow from the mean electronic permittivity. The principal indices are listed lowest first, and the birefringence is their spread.", "Tensors have x along a and y in the plane of a and b, and a Born tensor is that of the atom at its site's listed position, with a row for each direction of the field. An element's sites are numbered in the structure's order.", "The listed frequencies are harmonic, at Γ and transverse, with each degenerate set given once. Stability away from Γ wasn't calculated.", "The static permittivity is for a cell that keeps its shape, so it leaves out any part from a piezoelectric strain.", "The remaining notes are on the crystal's structure and ground state.", "r²SCAN+rVV10 puts Cu's and Ag's filled d levels too high, so such a compound's gap is typically 0.6 to 1.1 eV too narrow, and can close."], "caution": "Some of these results are doubtful; see the notes after them.", "values": {"static_permittivity": 5.01, "electronic_permittivity": 4.42, "ionic_permittivity": 0.59, "refractive_index": 2.1, "principal_refractive_indices": [1.887, 1.932, 2.44], "birefringence": 0.553, "reflectance_below_the_gap": 0.126, "electronic_polarisability_Å3_per_formula_unit": 24.6, "static_permittivity_tensor": [[4.59, 0, 0], [0, 4.19, 0], [0, 0, 6.24]], "electronic_permittivity_tensor": [[3.56, 0, 0], [0, 3.73, 0], [0, 0, 5.95]], "born_charges_e": [{"site": "Cu1", "mean": 0.38, "tensor": [[0.53, -0.1, 0], [-0.22, 0.19, 0], [0, 0, 0.42]]}, {"site": "Cu2", "mean": 0.58, "tensor": [[0.55, 0, 0], [0, 0.45, 0.05], [0, 0.14, 0.73]]}, {"site": "C1", "mean": 0.62, "tensor": [[-0.46, -0.34, 0], [-0.27, -0.2, 0], [0, 0, 2.52]]}, {"site": "C2", "mean": -0.41, "tensor": [[-0.12, 0, 0], [0, -0.39, 0.68], [0, 0.49, -0.71]]}, {"site": "C3", "mean": 0.29, "tensor": [[0.02, 0, 0], [0, 0.26, -0.41], [0, 0.35, 0.58]]}, {"site": "C4", "mean": -0.41, "tensor": [[-0.02, 0, 0], [0, 0.05, -0.1], [0, -0.04, -1.27]]}, {"site": "C5", "mean": 0.33, "tensor": [[0.06, 0, 0], [0, 0.24, 0.25], [0, -0.48, 0.69]]}, {"site": "C6", "mean": 0.5, "tensor": [[-0.25, 0, 0], [0, 0.01, -0.46], [0, -0.47, 1.73]]}, {"site": "N1", "mean": -0.82, "tensor": [[-0.4, 0.16, 0], [0.16, -0.43, 0], [0, 0, -1.63]]}, {"site": "N2", "mean": -0.62, "tensor": [[-0.36, 0, 0], [0, -0.58, 0.08], [0, 0.08, -0.93]]}, {"site": "H1", "mean": 0.14, "tensor": [[0.23, 0, 0], [0, 0.19, -0.07], [0, -0.06, 0]]}, {"site": "H2", "mean": 0.14, "tensor": [[0.21, 0, 0], [0, 0.1, 0], [0, 0.02, 0.11]]}, {"site": "H3", "mean": 0.16, "tensor": [[0.19, 0, 0], [0, 0.14, 0.04], [0, 0, 0.14]]}, {"site": "H4", "mean": 0.09, "tensor": [[0.17, 0, 0], [0, 0.06, -0.11], [0, -0.1, 0.03]]}, {"site": "S1", "mean": -0.61, "tensor": [[-0.09, 0.12, 0], [0.28, -0.27, 0], [0, 0, -1.49]]}, {"site": "S2", "mean": -0.34, "tensor": [[-0.26, 0, 0], [0, 0.17, 0.1], [0, 0.11, -0.94]]}], "infrared_active_frequencies_cm-1": [22, 48, 61, 68, 74, 86, 91, 99, 107, 137, 138, 150, 151, 154, 170, 179, 184, 211, 225, 227, 241, 243, 244, 290, 294, 305, 371, 373, 398, 430, 435, 450, 460, 461, 465, 504, 674, 674, 730, 730, 740, 818, 819, 867, 968, 985, 1036, 1038, 1074, 1076, 1109, 1112, 1114, 1117, 1235, 1236, 1296, 1297, 1341, 1342, 1444, 1444, 1497, 1499, 1562, 1563, 1609, 1613, 2137, 3130, 3131, 3174, 3175, 3205, 3205, 3213, 3214], "permittivity_that_each_adds": [0.1, 0.06, 0.01, 0.0, 0.0, 0.01, 0.02, 0.08, 0.0, 0.02, 0.0, 0.02, 0.09, 0.0, 0.01, 0.01, 0.01, 0.0, 0.0, 0.0, 0.0, 0.01, 0.0, 0.0, 0.01, 0.01, 0.0, 0.0, 0.0, 0.0, 0.0, 0.0, 0.0, 0.0, 0.0, 0.03, 0.0, 0.0, 0.0, 0.01, 0.0, 0.01, 0.01, 0.0, 0.0, 0.0, 0.0, 0.0, 0.0, 0.0, 0.0, 0.0, 0.0, 0.01, 0.0, 0.0, 0.0, 0.0, 0.0, 0.0, 0.0, 0.0, 0.0, 0.0, 0.0, 0.0, 0.0, 0.01, 0.01, 0.0, 0.0, 0.0, 0.0, 0.0, 0.0, 0.0, 0.0], "other_optical_frequencies_cm-1": [63, 80, 117, 139, 225, 279, 332, 396, 518, 742, 811, 828, 860, 970, 984, 2116], "highest_polar_longitudinal_frequency_cm-1": 3214}, "structure": {"cell": {"a": 7.119, "b": 8.472, "c": 12.84}, "sites": [["Cu", "4a", 0, 0, 0], ["Cu", "4b", 0.25, 0.1374, 0.4354], ["C", "4a", 0, 0, 0.237], ["C", "4b", 0.25, 0.1219, 0.7639], ["C", "4b", 0.25, 0.1662, 0.6605], ["C", "4b", 0.25, 0.353, 0.207], ["C", "4b", 0.25, 0.4077, 0.1056], ["C", "4b", 0.25, 0.4616, 0.2884], ["N", "4a", 0, 0, 0.1456], ["N", "4b", 0.25, 0.0621, 0.5814], ["H", "4b", 0.25, 0.2115, 0.8241], ["H", "4b", 0.25, 0.2274, 0.222], ["H", "4b", 0.25, 0.2896, 0.6391], ["H", "4b", 0.25, 0.3257, 0.0405], ["S", "4a", 0, 0, 0.3645], ["S", "4b", 0.25, 0.4006, 0.4202]], "relaxed_in": "r²SCAN+rVV10", "starting_structure": "a measured one from the Crystallography Open Database"}, "ground_state": {"method": "r²SCAN+rVV10", "program": "dft", "energy_above_hull_meV_per_atom": 237, "magnetic_order": "none"}, "notes_on_the_results": {"notes": ["Of the 0.59 that the ions add to the mean permittivity, 0.10 comes from the vibration at 22 cm⁻¹ (kinetic energy 79% S and 10% Cu), 0.09 from that at 151 cm⁻¹ (59% N, 23% C and 16% Cu) and 0.08 from that at 99 cm⁻¹ (69% S and 25% Cu). The polar vibrations' mean frequency, weighted by what each adds and taken over inverse squares, is 48 cm⁻¹.", "The lowest optical vibration's kinetic energy is 79% S and 10% Cu, and the highest one's 91% H.", "The lowest vibration at Γ, at 22 cm⁻¹, is too near zero to tell whether the crystal would distort.", "The stiffness against its softest strain is too small, or too uncertain, to tell whether the structure is mechanically stable."]}, "run_times": {"this_property": ["r²SCAN+rVV10 finite-difference Γ-point phonons with their ground state (32 atoms, 48 k-points): 14 min on 16 vCPUs (Intel Xeon).", "r²SCAN DFPT permittivity and Born charges with their ground state (32 atoms, 48 k-points, further k-points of its own for the field's response): 56 s on 16 vCPUs (Intel Xeon).", "Together these used 4.1 vCPU-hours."]}}